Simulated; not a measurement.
{"formula": "CuGaTeS", "space_group": "Cc", "property": "electronic permittivity and Born charges", "method": {"name": "HSE06 perturbation theory, with the ions held, on the structure from r²SCAN", "program": "dft", "known_error": "In our tests of HSE06 on 19 crystals without moments, the electronic permittivity was typically 2% from the measured one, and at worst 35% too low."}, "notes": ["Those differ slightly, which adds to the error of any difference between the runs, and can by itself fail a check.", "The indices and the reflectance, at normal incidence, hold well below the gap and above the vibrations, and the polarisability is by Clausius and Mossotti's relation. A single permittivity is a mean over directions, and the single index and the reflectance follow from the mean electronic permittivity. The principal indices are listed lowest first, and the birefringence is their spread.", "Tensors have x along a and y in the plane of a and b, and a Born tensor is that of the atom at its site's listed position, with a row for each direction of the field.", "The structure's stability wasn't tested in HSE06.", "The values leave out spin–orbit coupling.", "The remaining notes are on the crystal's structure and ground state.", "r²SCAN puts Cu's and Ag's filled d levels too high, so such a compound's gap is typically 0.6 to 1.1 eV too narrow, and can close."], "caution": "Some of these results are doubtful; see the notes after them.", "structure": {"cell": {"a": 8.021, "b": 8.025, "c": 6.854, "beta": 124.91}, "sites": [["Cu", "4a", 0, 0.1517, 0], ["Ga", "4a", 0.0433, 0.3916, 0.4996], ["Te", "4a", 0.1456, 0.1189, 0.7502], ["S", "4a", 0.1524, 0.3752, 0.2495]], "relaxed_in": "r²SCAN", "starting_structure": "a calculated one from the Open Quantum Materials Database"}, "values": {"electronic_permittivity": 8.19, "refractive_index": 2.86, "principal_refractive_indices": [2.847, 2.853, 2.885], "birefringence": 0.038, "reflectance_below_the_gap": 0.232, "electronic_polarisability_Å3_per_formula_unit": 15.2, "electronic_permittivity_tensor": [[8.11, 0, -0.03], [0, 8.14, 0], [-0.03, 0, 8.32]], "born_charges_e": [{"site": "Cu", "mean": 0.78, "tensor": [[0.83, 0.04, 0.03], [-0.1, 0.8, -0.03], [-0.05, -0.1, 0.72]]}, {"site": "Ga", "mean": 2.74, "tensor": [[2.67, -0.27, -0.04], [0.28, 2.7, 0.01], [0.08, -0.03, 2.86]]}, {"site": "Te", "mean": -1.33, "tensor": [[-1.37, 0.17, -0.45], [0.2, -1.37, 0.15], [-0.42, 0.12, -1.24]]}, {"site": "S", "mean": -2.2, "tensor": [[-2.13, -0.13, 0.45], [-0.29, -2.13, 0.72], [0.4, 0.6, -2.33]]}]}, "ground_state": {"method": "r²SCAN", "program": "dft", "energy_above_hull_meV_per_atom": 40, "magnetic_order": "none"}, "notes_on_the_results": {"notes": ["Where the gap without exact exchange is narrow or closed, as it is here, HSE06's electronic permittivity can be far off."]}, "run_times": {"this_property": ["HSE06 single point (8 atoms, 48 k-points): 25 s on 16 vCPUs (AMD EPYC).", "HSE06 DFPT permittivity and Born charges with their ground state (8 atoms, 48 k-points): 13 min on 16 vCPUs (AMD EPYC).", "HSE06 DFPT permittivity and Born charges with their ground state (8 atoms, 180 k-points, 6×6×6 k-mesh for the field's response in a reduced basis, 10×10×10 k-mesh for the sum of the electric susceptibility, 18-point k-mesh for the exact exchange in that response): 28 min on 32 vCPUs (AMD EPYC).", "r²SCAN DFPT permittivity and Born charges with their ground state (8 atoms, 48 k-points): 80 s on 16 vCPUs (AMD EPYC).", "r²SCAN DFPT permittivity and Born charges with their ground state (8 atoms, 128 k-points, further k-points of its own for the field's response): 2.3 min on 16 vCPUs (AMD EPYC).", "Together these used 20 vCPU-hours."]}}